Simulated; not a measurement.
{"formula": "KPuO2(CO3)", "space_group": "P6_3/mmc", "property": "Bader charges", "method": {"name": "r²SCAN+U (U = 1 eV on Pu), with Bader's analysis of the density", "program": "our DFT code", "known_error": "In our tests on over 100 crystals, our DFT code's and VASP's mean charges of an element differed by 0.01 e in the median, and by about 0.3 e at most, in perchlorates, where our DFT code's match a calculation with all the electrons."}, "notes": ["Sites are numbered by element in the order of the structure's list, and are given only where an element's atoms differ by 0.05 e or more.", "A Bader charge is not an oxidation state: in a salt it's usually smaller, and in an alloy it also counts how the atoms share the space.", "Our own script averages the atoms' charges, and gives any maximum of the density on a bond between two like atoms of a non-metal or metalloid to those atoms.", "The values leave out spin–orbit coupling.", "The remaining notes are on the crystal's structure and ground state.", "With spin–orbit coupling a gap in r²SCAN+U is usually too narrow, so it needn't be nearer the real one than the gap without.", "r²SCAN+U can choose the wrong magnetic order, or give one to a crystal that really has none."], "caution": "The crystal's structure or ground state is in some doubt; see the notes after the results.", "structure": {"cell": {"a": 5.097, "c": 9.929}, "sites": [["K", "2a", 0, 0, 0], ["Pu", "2c", "1/3", "2/3", 0.25], ["C", "2d", "1/3", "2/3", 0.75], ["O", "4f", "1/3", "2/3", 0.069], ["O", "6h", 0.8121, 0.6242, 0.25]], "relaxed_in": "r²SCAN+U (U = 1 eV on Pu)", "starting_structure": "a measured one from the Crystallography Open Database"}, "values": {"mean_charges_e": {"K": 0.89, "Pu": 2.51, "C": 2.36, "O": -1.15}, "charges_of_unlike_sites_e": {"O1": -0.94, "O2": -1.29}, "mean_basin_volumes_Å3": {"K": 18.9, "Pu": 15.4, "C": 3.0, "O": 14.9}}, "ground_state": {"method": "r²SCAN+U", "program": "our DFT code", "energy_above_hull_meV_per_atom": 0, "magnetic_order": "antiferromagnetic"}, "notes_on_the_results": {"notes": ["The remaining notes are on the crystal's structure and ground state.", "The ground state's moments on plutonium are the spins alone, without the orbital moments that spin–orbit coupling brings. The real moments on plutonium, and their order, may be quite different, or they may vanish."]}, "run_times": {"this_property": ["Our DFT code, r²SCAN+U single point with Bader charges (32 atoms, 128 k-points, spin-polarised): 50 s on 16 vCPUs (AMD EPYC)."]}}